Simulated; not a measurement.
{"formula": "MgZnSe2", "space_group": "R3m", "property": "electronic permittivity and Born charges", "method": {"name": "HSE06 perturbation theory, with the ions held, on the structure from r²SCAN+rVV10", "program": "dft", "known_error": "In our tests of HSE06 on 19 crystals without moments, the electronic permittivity was typically 2% from the measured one, and at worst 35% too low."}, "notes": ["Those differ slightly, which adds to the error of any difference between the runs, and can by itself fail a check.", "The indices and the reflectance, at normal incidence, hold well below the gap and above the vibrations, and the polarisability is by Clausius and Mossotti's relation. A single permittivity is a mean over directions, and the single index and the reflectance follow from the mean electronic permittivity. The principal indices are listed lowest first, and the birefringence is their spread.", "Tensors have x along a and y in the plane of a and b, and a Born tensor is that of the atom at its site's listed position, with a row for each direction of the field. An element's sites are numbered in the structure's order.", "The structure's stability wasn't tested in HSE06.", "The remaining notes are on the crystal's structure and ground state.", "The gap in r²SCAN+rVV10 is typically 20 to 30% too narrow, by our tests."], "caution": "Some of these results are doubtful; see the notes after them.", "structure": {"cell": {"a": 4.084, "c": 20.106}, "sites": [["Mg", "3a", 0, 0, 0], ["Zn", "3a", 0, 0, 0.5001], ["Se", "3a", 0, 0, 0.1279], ["Se", "3a", 0, 0, 0.6216]], "relaxed_in": "r²SCAN+rVV10", "starting_structure": "a calculated one from the Alexandria database"}, "values": {"electronic_permittivity": 5.11, "refractive_index": 2.26, "principal_refractive_indices": [2.239, 2.271, 2.271], "birefringence": 0.033, "reflectance_below_the_gap": 0.149, "electronic_polarisability_Å3_per_formula_unit": 13.4, "electronic_permittivity_tensor": [[5.16, 0, 0], [0, 5.16, 0], [0, 0, 5.01]], "born_charges_e": [{"site": "Mg", "mean": 1.91, "tensor": [[1.83, 0, 0], [0, 1.83, 0], [0, 0, 2.07]]}, {"site": "Zn", "mean": 2.05, "tensor": [[2.15, 0, 0], [0, 2.15, 0], [0, 0, 1.86]]}, {"site": "Se1", "mean": -2.06, "tensor": [[-2.18, 0, 0], [0, -2.18, 0], [0, 0, -1.82]]}, {"site": "Se2", "mean": -1.9, "tensor": [[-1.79, 0, 0], [0, -1.79, 0], [0, 0, -2.12]]}]}, "ground_state": {"method": "r²SCAN+rVV10", "program": "dft", "energy_above_hull_meV_per_atom": 32, "magnetic_order": "none"}, "notes_on_the_results": {"notes": ["The field's k-mesh was a little too coarse. So HSE06's response is corrected by two thirds of the change that r²SCAN shows from that mesh to a converged one, since HSE06's electronic permittivity changed by about that share in our tests. Uncorrected, the mean electronic permittivity is 5.08.", "The remaining notes are on the crystal's structure and ground state.", "Another structure of this formula, one from Alexandria in space group Pna2_1, lies 8 meV per atom below the crystal."]}, "run_times": {"this_property": ["HSE06 single point (4 atoms, 49 k-points): 11 s on 16 vCPUs (AMD EPYC).", "HSE06 DFPT permittivity and Born charges with their ground state, 2 runs (4 atoms): 1.8 min (49 k-points) and 5.1 min (196 k-points) on 16 vCPUs (AMD EPYC).", "r²SCAN DFPT permittivity and Born charges with their ground state (4 atoms, 196 k-points): 70 s on 4 vCPUs (AMD EPYC).", "r²SCAN DFPT permittivity and Born charges with their ground state (4 atoms, 196 k-points, further k-points of its own for the field's response): 39 s on 4 vCPUs (AMD EPYC).", "Together these used 2.0 vCPU-hours."]}}